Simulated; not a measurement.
{"material": "amorphous HfO₂ on monolayer MoS₂", "family": "amorphous insulators on monolayer channels", "design": {"channel": "MoS2", "host": "Hf", "guest": null, "share": 0.2, "nitrogen": 0}, "what": "one periodic stack of amorphous HfO₂ and monolayer MoS₂, with two interfaces", "formula": "Hf37Mo12H8O78S24", "method": "A stack is periodic, with one perfect trigonal prismatic sheet of 12 formula units between the two faces of a film of the insulator. The film was melted and quenched alone by the learned potential PET-MAD, with every mass set to 25 u, and four hydrogens on each face, which extra anions balance (two H₂O in an oxide). Restraints kept it within 21 Å, the anions apart, and each hydrogen on an anion near its face. That potential, with D3's dispersion, laid the sheet on the film and set the stack's height. Then r²SCAN+rVV10 relaxed its atoms for up to about eight steps at Γ, and r²SCAN at one other k-point lined up the sheet and the film's middle by the potentials at their atoms. The insulator's edges are medians over 6 cells of the glass alone, which PET-MAD quenched and r²SCAN relaxed. They are from PBE0 with 1/ε∞ of exact exchange, in one snapshot of PET-MAD's zero-point and 300 K vibrations. The sheet is cut from the 2H crystal, as r²SCAN+rVV10 relaxes that. Its edges are the free sheet's in HSE06, each moved as spin–orbit coupling moves r²SCAN's. The code is our DFT code, but for the crystal, the spin–orbit shifts and the glass's ε∞, which are VASP's.", "check_against_measurements": {"summary": "This method failed its check, against 20 barriers for holes by photoemission on MoS₂ and WS₂ of one or more layers. A change of insulator was 1.31 eV off (root mean square), where 0.5 was allowed and predicting no change gives 1.28. The values were 1.0 eV off, and the worst, one each of TiO₂ and ZnO, 2.5 eV. Three changes of channel on silica were 0.95 eV off, against 0.57. Six conduction edges by internal photoemission were from 0.4 eV too low to 1.4 eV too high. These figures are from before hydrogen was tethered to the anions in the melt. The channel's gap, which the barrier for electrons subtracts, is unchecked, as are the density, the permittivity and the bonds.", "properties": {}}, "caveats": ["The barriers rest on the dipoles of the film's faces, which the potential and the assumed amount of hydrogen set, and the standard errors leave that out. The potential feels no long-range field, and nothing keeps a film unpolarised. So a stack's barriers are for the film's middle, between faces whose own can differ by 2 eV. An insulator that is grown on a sheet may meet it quite differently, and its screening of the sheet's gap isn't included.", "A stack has a gap if r²SCAN gives it over 0.3 eV at its one k-point. The others are averaged in, and the mean is unsound if they are the majority.", "By our own rule, a cell is partly crystallised if its cations' strongest Bragg peak is over half a perfect crystal's. Glassy ones have 0.15 to 0.4 of it, and some lie between.", "The hybrid's gaps of these glasses can miss those of real films by about 2 eV either way. Silica's is 9.9 eV against a measured 8.9 (Afanas'ev and Stesmans, 2000).", "The quick quench leaves defects in some films, such as molecules of water, or silicon with under four anions."], "against_photoemission": "In this design's estimate for four sheets, against channels of more than one layer, the barrier for holes is 0.36 eV above the median of 2 series of measurements (whose values span 0.2 eV).", "this_stack": {"electron_barrier_ev": 2.516, "hole_barrier_ev": 1.63, "r2scan_gap_at_one_k_point_ev": 2.06}, "mean_of_all_stacks": {"electron_barrier_ev": 2.431, "hole_barrier_ev": 1.713, "percent_with_a_gap": 100.0}, "partly_crystallised": false, "strongest_bragg_peak_of_the_cations": 0.199, "closest_pair_across_without_hydrogen": {"atoms": "S–O", "angstrom": 2.66}, "hydrogens_on_no_anion": 0, "quench_ps": 13.8, "structure_from_learned_potential": {"lattice_angstrom": [[11.0, 0.0, 0.0], [-5.5, 9.526, 0.0], [0.0, 0.0, 24.266]], "sites_fractional": [["Mo", 0.1633, 0.6381, 0.0599], ["S", 0.8293, 0.3044, 0.9965], ["S", 0.8307, 0.3071, 0.1248], ["Mo", 0.3301, 0.9742, 0.0609], ["S", 0.997, 0.6393, 0.9957], ["S", 0.9967, 0.6371, 0.1225], ["Mo", 0.1633, 0.1402, 0.0608], ["S", 0.8298, 0.8071, 0.997], ["S", 0.8327, 0.8079, 0.1248], ["Mo", 0.3297, 0.4716, 0.0609], ["S", 0.9965, 0.1393, 0.9968], ["S", 0.9966, 0.14, 0.1252], ["Mo", 0.4965, 0.807, 0.061], ["S", 0.1633, 0.471, 0.9964], ["S", 0.1624, 0.4711, 0.1248], ["Mo", 0.4967, 0.3068, 0.0619], ["S", 0.1647, 0.9749, 0.9963], ["S", 0.1636, 0.9744, 0.1242], ["Mo", 0.6641, 0.6397, 0.0613], ["S", 0.331, 0.3061, 0.9971], ["S", 0.3296, 0.3062, 0.1255], ["Mo", 0.8307, 0.9744, 0.0612], ["S", 0.497, 0.6399, 0.9972], ["S", 0.4968, 0.6402, 0.1244], ["Mo", 0.663, 0.1397, 0.0614], ["S", 0.3306, 0.8074, 0.9966], ["S", 0.3277, 0.8052, 0.1243], ["Mo", 0.8293, 0.4715, 0.0598], ["S", 0.4971, 0.1424, 0.9979], ["S", 0.4963, 0.1397, 0.1258], ["Mo", 0.998, 0.807, 0.0601], ["S", 0.6617, 0.4726, 0.997], ["S", 0.6653, 0.474, 0.1252], ["Mo", 0.9961, 0.3047, 0.0606], ["S", 0.6638, 0.9736, 0.9974], ["S", 0.6635, 0.973, 0.1253], ["O", 0.6337, 0.5996, 0.6387], ["Hf", 0.5422, 0.7116, 0.6067], ["O", 0.7577, 0.5922, 0.3042], ["O", 0.551, 0.259, 0.475], ["O", 0.4604, 0.9178, 0.2405], ["O", 0.2392, 0.7066, 0.4168], ["Hf", 0.9162, 0.1544, 0.7893], ["Hf", 0.8896, 0.8623, 0.7671], ["O", 0.5455, 0.7786, 0.3158], ["O", 0.7537, 0.1239, 0.5139], ["Hf", 0.9452, 0.2978, 0.4881], ["O", 0.6446, 0.3502, 0.8285], ["Hf", 0.8478, 0.7279, 0.6448], ["O", 0.5664, 0.1053, 0.648], ["O", 0.704, 0.4262, 0.3876], ["O", 0.5421, 0.4897, 0.4429], ["Hf", 0.7874, 0.3157, 0.347], ["Hf", 0.72, 0.4929, 0.7689], ["Hf", 0.4566, 0.1388, 0.7125], ["Hf", 0.6074, 0.1538, 0.8288], ["O", 0.5037, 0.8405, 0.6581], ["O", 0.3757, 0.9758, 0.458], ["Hf", 0.0771, 0.1091, 0.4442], ["O", 0.3825, 0.7625, 0.5659], ["O", 0.3273, 0.8795, 0.3304], ["O", 0.5007, 0.0205, 0.887], ["O", 0.3088, 0.2516, 0.4518], ["Hf", 0.1601, 0.416, 0.2744], ["O", 0.0167, 0.1655, 0.517], ["O", 0.6573, 0.6727, 0.2325], ["Hf", 0.9795, 0.7973, 0.5083], ["O", 0.0051, 0.9078, 0.6976], ["O", 0.9521, 0.532, 0.3644], ["Hf", 0.5993, 0.0829, 0.4551], ["O", 0.3007, 0.9592, 0.6796], ["O", 0.2358, 0.482, 0.5317], ["O", 0.6422, 0.9264, 0.4248], ["O", 0.1912, 0.0561, 0.3805], ["O", 0.6529, 0.2815, 0.2771], ["O", 0.7785, 0.6763, 0.7251], ["Hf", 0.2298, 0.8908, 0.3999], ["O", 0.5111, 0.0653, 0.5446], ["O", 0.7481, 0.8651, 0.6397], ["O", 0.839, 0.6268, 0.5643], ["Hf", 0.4892, 0.0668, 0.2931], ["O", 0.885, 0.9161, 0.4811], ["Hf", 0.6893, 0.0068, 0.6861], ["O", 0.5876, 0.334, 0.5807], ["O", 0.7809, 0.0976, 0.6137], ["O", 0.0691, 0.3623, 0.771], ["Hf", 0.3988, 0.9285, 0.6107], ["O", 0.5799, 0.365, 0.7093], ["Hf", 0.6452, 0.7438, 0.4594], ["O", 0.0349, 0.7719, 0.4294], ["O", 0.9917, 0.8193, 0.3256], ["O", 0.0813, 0.1673, 0.6284], ["Hf", 0.8576, 0.6501, 0.38], ["Hf", 0.2564, 0.6661, 0.4985], ["O", 0.6622, 0.8268, 0.5393], ["O", 0.987, 0.3517, 0.3209], ["O", 0.9482, 0.0504, 0.3755], ["O", 0.3278, 0.1054, 0.2774], ["O", 0.0057, 0.0417, 0.8088], ["O", 0.8122, 0.3954, 0.5247], ["O", 0.3698, 0.5007, 0.6297], ["O", 0.1537, 0.9993, 0.4893], ["O", 0.7082, 0.7376, 0.3771], ["Hf", 0.5675, 0.6015, 0.3046], ["O", 0.3305, 0.2888, 0.5585], ["O", 0.3341, 0.2113, 0.6709], ["O", 0.819, 0.3726, 0.6409], ["Hf", 0.163, 0.3676, 0.6038], ["O", 0.1125, 0.4901, 0.6506], ["O", 0.7725, 0.9502, 0.7533], ["O", 0.8668, 0.9399, 0.2793], ["O", 0.027, 0.7836, 0.2157], ["O", 0.0592, 0.5055, 0.4703], ["O", 0.4309, 0.6472, 0.4657], ["O", 0.1792, 0.6008, 0.2458], ["O", 0.3874, 0.5493, 0.2503], ["O", 0.8635, 0.2003, 0.7146], ["O", 0.8108, 0.6906, 0.8241], ["O", 0.6945, 0.0923, 0.3202], ["Hf", 0.9527, 0.4088, 0.7032], ["O", 0.9839, 0.354, 0.569], ["Hf", 0.735, 0.9437, 0.345], ["Hf", 0.8536, 0.9962, 0.5632], ["O", 0.0921, 0.312, 0.4275], ["Hf", 0.6739, 0.4668, 0.5094], ["O", 0.1104, 0.7102, 0.5388], ["O", 0.7941, 0.1685, 0.8419], ["O", 0.2659, 0.5364, 0.3382], ["O", 0.9747, 0.8995, 0.5857], ["O", 0.975, 0.6469, 0.6532], ["O", 0.1441, 0.2251, 0.2751], ["O", 0.7947, 0.2404, 0.4215], ["O", 0.5914, 0.0787, 0.7508], ["Hf", 0.357, 0.7408, 0.2819], ["Hf", 0.1066, 0.4982, 0.3898], ["Hf", 0.1558, 0.0358, 0.643], ["O", 0.3987, 0.1146, 0.7935], ["O", 0.4637, 0.4, 0.3285], ["Hf", 0.7067, 0.2225, 0.5817], ["Hf", 0.9679, 0.5384, 0.5866], ["O", 0.8903, 0.4905, 0.7598], ["O", 0.7922, 0.6537, 0.4651], ["Hf", 0.4905, 0.3134, 0.3944], ["Hf", 0.4824, 0.3949, 0.6305], ["Hf", 0.8597, 0.7598, 0.2542], ["O", 0.5473, 0.5469, 0.5412], ["Hf", 0.355, 0.1287, 0.5164], ["O", 0.5269, 0.1477, 0.3758], ["O", 0.2672, 0.0025, 0.5826], ["Hf", 0.3727, 0.4391, 0.4937], ["Hf", 0.0728, 0.0427, 0.3142], ["H", 0.0866, 0.7482, 0.2284], ["H", 0.6365, 0.3582, 0.269], ["H", 0.3457, 0.1982, 0.2677], ["H", 0.4247, 0.564, 0.2131], ["H", 0.8233, 0.6917, 0.8633], ["H", 0.1335, 0.4323, 0.796], ["H", 0.5392, 0.9823, 0.9128], ["H", 0.3412, 0.1444, 0.8122]]}, "structure_after_r2scan": {"lattice_angstrom": [[11.0, 0.0, 0.0], [-5.5, 9.526, 0.0], [0.0, 0.0, 24.266]], "sites_fractional": [["Mo", 0.19, 0.5981, 0.0629], ["S", 0.8549, 0.2642, 0.0004], ["S", 0.857, 0.2669, 0.1296], ["Mo", 0.3565, 0.9329, 0.0655], ["S", 0.0224, 0.5986, 0.9991], ["S", 0.0255, 0.5976, 0.1266], ["Mo", 0.1893, 0.0982, 0.065], ["S", 0.8559, 0.7657, 0.0005], ["S", 0.8577, 0.7676, 0.1284], ["Mo", 0.3548, 0.4307, 0.0639], ["S", 0.0229, 0.0986, 0.0004], ["S", 0.0222, 0.0985, 0.1293], ["Mo", 0.523, 0.766, 0.0642], ["S", 0.1883, 0.4298, 0.9994], ["S", 0.1885, 0.4319, 0.1288], ["Mo", 0.5231, 0.2669, 0.0656], ["S", 0.191, 0.9328, 0.0005], ["S", 0.1888, 0.9311, 0.1297], ["Mo", 0.6893, 0.5988, 0.065], ["S", 0.3562, 0.2639, 0.0004], ["S", 0.3552, 0.2659, 0.1296], ["Mo", 0.8554, 0.933, 0.0646], ["S", 0.523, 0.5985, 1.0], ["S", 0.5202, 0.5974, 0.1275], ["Mo", 0.6895, 0.0992, 0.0658], ["S", 0.3577, 0.7682, 0.9997], ["S", 0.3551, 0.7632, 0.1283], ["Mo", 0.8563, 0.4322, 0.0642], ["S", 0.5238, 0.1008, 0.0023], ["S", 0.5228, 0.1004, 0.13], ["Mo", 0.024, 0.7655, 0.0643], ["S", 0.6888, 0.4323, 0.0005], ["S", 0.6913, 0.4339, 0.1297], ["Mo", 0.0221, 0.2648, 0.0646], ["S", 0.6894, 0.934, 0.0003], ["S", 0.6883, 0.9311, 0.1297], ["O", 0.6255, 0.6156, 0.6379], ["Hf", 0.5332, 0.7261, 0.606], ["O", 0.7519, 0.605, 0.3065], ["O", 0.5475, 0.2732, 0.4738], ["O", 0.4585, 0.9308, 0.2378], ["O", 0.2345, 0.7226, 0.4159], ["Hf", 0.9027, 0.1663, 0.7889], ["Hf", 0.881, 0.8766, 0.7664], ["O", 0.5412, 0.792, 0.3133], ["O", 0.7468, 0.1396, 0.5123], ["Hf", 0.9393, 0.3134, 0.487], ["O", 0.6331, 0.3619, 0.8269], ["Hf", 0.8395, 0.7416, 0.6443], ["O", 0.5576, 0.1193, 0.6462], ["O", 0.702, 0.4438, 0.3893], ["O", 0.5357, 0.5033, 0.443], ["Hf", 0.7846, 0.3332, 0.3463], ["Hf", 0.7085, 0.5079, 0.7685], ["Hf", 0.4494, 0.157, 0.7097], ["Hf", 0.592, 0.1647, 0.8266], ["O", 0.4959, 0.8553, 0.6569], ["O", 0.3684, 0.9985, 0.4535], ["Hf", 0.0705, 0.1236, 0.4439], ["O", 0.3744, 0.7761, 0.5648], ["O", 0.3292, 0.8948, 0.3286], ["O", 0.4728, 0.0268, 0.8818], ["O", 0.3042, 0.264, 0.4503], ["Hf", 0.1566, 0.4276, 0.2737], ["O", 0.0105, 0.1815, 0.5165], ["O", 0.658, 0.6809, 0.2316], ["Hf", 0.974, 0.812, 0.508], ["O", 0.9971, 0.9225, 0.6969], ["O", 0.9487, 0.5479, 0.3631], ["Hf", 0.5946, 0.0995, 0.4529], ["O", 0.2922, 0.9752, 0.678], ["O", 0.2268, 0.4948, 0.5303], ["O", 0.6364, 0.9408, 0.423], ["O", 0.1838, 0.0693, 0.3789], ["O", 0.6571, 0.2982, 0.2749], ["O", 0.7693, 0.6912, 0.724], ["Hf", 0.2231, 0.904, 0.3957], ["O", 0.5023, 0.0754, 0.5424], ["O", 0.7423, 0.8808, 0.6388], ["O", 0.831, 0.6401, 0.564], ["Hf", 0.4933, 0.0819, 0.2911], ["O", 0.8782, 0.9318, 0.4808], ["Hf", 0.6815, 0.0214, 0.685], ["O", 0.5786, 0.3447, 0.5793], ["O", 0.7722, 0.111, 0.6123], ["O", 0.0542, 0.3758, 0.7719], ["Hf", 0.3901, 0.9423, 0.6094], ["O", 0.5715, 0.3813, 0.7073], ["Hf", 0.6404, 0.7626, 0.4581], ["O", 0.0302, 0.7877, 0.4289], ["O", 0.9971, 0.8343, 0.3223], ["O", 0.0682, 0.177, 0.6265], ["Hf", 0.8527, 0.6636, 0.3812], ["Hf", 0.2491, 0.6785, 0.4975], ["O", 0.6555, 0.8384, 0.5388], ["O", 0.9852, 0.3671, 0.3207], ["O", 0.9393, 0.0638, 0.3754], ["O", 0.3439, 0.1322, 0.2748], ["O", 0.9939, 0.0554, 0.808], ["O", 0.8059, 0.4102, 0.5238], ["O", 0.3601, 0.515, 0.6279], ["O", 0.1443, 0.0145, 0.4895], ["O", 0.7051, 0.7534, 0.3766], ["Hf", 0.5647, 0.6163, 0.3035], ["O", 0.32, 0.3015, 0.5565], ["O", 0.3261, 0.2269, 0.6675], ["O", 0.8116, 0.3849, 0.6395], ["Hf", 0.1532, 0.3789, 0.6021], ["O", 0.1033, 0.5002, 0.6503], ["O", 0.763, 0.9635, 0.7517], ["O", 0.8598, 0.9441, 0.2791], ["O", 0.9749, 0.6887, 0.2206], ["O", 0.052, 0.5205, 0.4684], ["O", 0.4257, 0.6619, 0.4657], ["O", 0.1735, 0.6098, 0.2431], ["O", 0.3849, 0.5614, 0.2491], ["O", 0.8524, 0.2141, 0.7139], ["O", 0.7986, 0.7033, 0.8232], ["O", 0.6939, 0.1069, 0.3182], ["Hf", 0.9434, 0.4226, 0.7029], ["O", 0.9766, 0.3688, 0.5678], ["Hf", 0.7301, 0.9556, 0.3426], ["Hf", 0.8478, 0.011, 0.5631], ["O", 0.0907, 0.3286, 0.427], ["Hf", 0.667, 0.4809, 0.5089], ["O", 0.1031, 0.7232, 0.5382], ["O", 0.7764, 0.176, 0.8406], ["O", 0.2632, 0.5537, 0.3365], ["O", 0.9685, 0.9124, 0.585], ["O", 0.966, 0.6589, 0.6535], ["O", 0.1382, 0.2358, 0.2745], ["O", 0.7917, 0.256, 0.4202], ["O", 0.5806, 0.0927, 0.7489], ["Hf", 0.3533, 0.7551, 0.2788], ["Hf", 0.103, 0.5133, 0.3884], ["Hf", 0.1477, 0.0487, 0.6414], ["O", 0.3873, 0.1304, 0.7901], ["O", 0.4602, 0.4159, 0.3286], ["Hf", 0.6985, 0.2361, 0.5803], ["Hf", 0.959, 0.5517, 0.5865], ["O", 0.8768, 0.5037, 0.7583], ["O", 0.7863, 0.6698, 0.4651], ["Hf", 0.487, 0.3282, 0.3941], ["Hf", 0.475, 0.4114, 0.6276], ["Hf", 0.8597, 0.7573, 0.2528], ["O", 0.535, 0.551, 0.5425], ["Hf", 0.3481, 0.141, 0.5146], ["O", 0.533, 0.169, 0.3738], ["O", 0.2599, 0.0166, 0.5807], ["Hf", 0.3638, 0.4509, 0.4926], ["Hf", 0.0595, 0.0538, 0.3144], ["H", 0.0434, 0.6605, 0.2307], ["H", 0.6393, 0.373, 0.2651], ["H", 0.3559, 0.2256, 0.273], ["H", 0.4222, 0.5706, 0.212], ["H", 0.8106, 0.7037, 0.8625], ["H", 0.1157, 0.4468, 0.7975], ["H", 0.4919, 0.9699, 0.9062], ["H", 0.3288, 0.1585, 0.8091]]}, "definitions": "The barrier for holes is the channel's valence edge less the insulator's, and that for electrons is the insulator's conduction edge less the channel's. By our own rule, the glass's valence edge passes over one filled level for every 20 anions, which in oxides usually puts it 0.2 to 0.7 eV under the highest, and with nitrogen can put it further. Its conduction edge passes over up to as many empty levels that are spread over fewer than ten atoms.", "run_times": ["r²SCAN and HSE06 on the channel in our DFT code, 2 runs (3 to 12 atoms): 8 to 30 s each on 16 vCPUs (AMD EPYC, Intel Xeon).", "melt, quench and vibrations of the glass with PET-MAD, 6 runs (99 atoms): 858 to 1,550 s each on 4 vCPUs (AMD EPYC, Intel Xeon).", "r²SCAN relaxation of the glass in our DFT code, 6 runs (99 atoms): 121 to 575 s each on 16 vCPUs (AMD EPYC, Intel Xeon).", "levels of the glass in our DFT code, once with HSE06 and twice with dielectric-dependent PBE0, 6 runs (99 atoms): 457 to 883 s each on 16 vCPUs (AMD EPYC, Intel Xeon).", "melt and quench of the film with PET-MAD, 16 runs (123 atoms): 1,897 to 2,821 s each on 4 vCPUs (AMD EPYC).", "relaxation of the sheet on the film with PET-MAD and D3, 16 runs (159 atoms): 453 to 829 s each on 4 vCPUs (AMD EPYC).", "r²SCAN+rVV10 relaxation of the stack in our DFT code, 16 runs (159 atoms): 71 to 207 s each on 16 vCPUs (AMD EPYC, Intel Xeon)."]}